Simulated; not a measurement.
{"formula": "Ca3La4Co2", "space_group": "C2/m", "property": "plasma frequency and Fermi velocity", "method": {"name": "r²SCAN", "program": "The DFT code and BoltzTraP2 26.3.1", "known_error": "In our tests on 28 metals, its plasma frequencies missed the measured ones by 13% in the median and were mostly too high, most of all in the magnets Fe and FeSn, at 1.7 and 2.6 times the measured."}, "notes": ["BoltzTraP2 interpolated the bands from 1813 irreducible k-points. The sums over the Fermi surface are at 300 K, without spin–orbit coupling. The plasma frequency is Drude's, unscreened. All electrons are taken to have one mean free path λ, which isn't calculated. Correlations that make electrons heavier are left out.", "These are the figures of the magnetic order that is given, and can change much with that order.", "The remaining notes are on the crystal's structure and ground state.", "r²SCAN puts the magnetic metals Cr, Fe and Co too low in energy beside many of their compounds, so one that has been made can seem unstable, most of all where that element is among its competing phases."], "values": {"plasma_frequency_eV": 1.56, "rms_fermi_velocity_1e5_m_per_s": 2.16, "resistivity_times_mean_free_path_1e-16_ohm_m2": 47.7, "lowest_plasma_frequency_eV": 1.34, "highest_plasma_frequency_eV": 1.76, "resistivity_times_mean_free_path_along_best_axis_1e-16_ohm_m2": 38.6, "resistivity_times_mean_free_path_along_worst_axis_1e-16_ohm_m2": 61.1}, "structure": {"cell": {"a": 18.865, "b": 3.904, "c": 9.816, "beta": 117.31}, "sites": [["Ca", "2a", 0, 0, 0], ["Ca", "4i", 0.3603, 0, 0.1716], ["La", "4i", 0.0814, 0, 0.4408], ["La", "4i", 0.2868, 0, 0.6988], ["Co", "4i", 0.3249, 0, 0.4308]], "relaxed_in": "r²SCAN", "starting_structure": "a calculated one from the Alexandria database"}, "ground_state": {"method": "r²SCAN", "program": "dft", "energy_above_hull_meV_per_atom": null, "magnetic_order": "antiferromagnetic"}, "notes_on_the_results": {"notes": ["The plasma frequency is 1.76 eV along b, 1.56 at 6° from c and 1.34 at 6° from the normal to the bc plane, with a root mean square of 1.56. On their own k-mesh, these sums have 0.71 states per eV and atom at the Fermi level.", "The resistivity times λ is 38.6 × 10⁻¹⁶ Ω m² along b, 48.5 at 6° from c and 61.1 at 6° from the normal to the bc plane, with a harmonic mean of 47.7.", "The remaining notes are on the crystal's structure and ground state.", "Each spin is spread over several atoms or lies between them. The spin density's absolute value adds up to 2.55 μB per formula unit, and the moments within atomic spheres, without their signs, to 0.18. The state that counts as parallel spins has a net moment of 0.35 μB per formula unit, though part of that state's own spin density is opposed, so that its absolute value adds up to 1.35. DFT often gives a metal weak moments that the real one lacks, so this one's may not be real."]}, "run_times": {"this_property": ["r²SCAN single point with band energies (18 atoms, 160 k-points, bands at 39 k-points, spin-polarised): 8.2 min on 4 vCPUs (Intel Xeon).", "r²SCAN single point with band energies, 12 runs (18 atoms, 160 k-points, spin-polarised): from 3.1 min (bands at 96 k-points) to 19 min (bands at 453 k-points) on 16 vCPUs (Intel Xeon), summing to 87 min.", "BoltzTraP2, band interpolation and Boltzmann transport, 5 runs (18 atoms): from 4 s (24 bands, 39 irreducible k-points) to 30 s (24 bands, 1,813 irreducible k-points) on 4 vCPUs, summing to 54 s.", "Together these used 24 vCPU-hours."]}}